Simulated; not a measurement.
{"formula": "IrAsS4", "space_group": "C2/m", "property": "electric field gradients and quadrupole couplings", "method": {"name": "r²SCAN+rVV10", "program": "dft", "known_error": "These runs use's own PAW data, which differ from the ground state's."}, "notes": ["The gradients are for atoms at rest. Vzz is the tensor's principal value of largest size. A coupling is the size of eQVzz/h, for the isotope's tabulated quadrupole moment Q (Stone, IAEA, INDC(NDS)-0833, 2021). A site's number counts its element's sites in the structure's order.", "Spin–orbit coupling is left out, which can move the gradients at and beside Ir. In our tests it moved some heavy elements' by next to nothing, and Bi's in Bi₂Se₃ by over half."], "caution": "The crystal's structure or ground state is in some doubt; see the notes after the results.", "values": {"sites": {"Ir": {"Vzz_1e21_V_per_m2": 9.22, "asymmetry": 0.74, "Vzz_axis": "at 19° to its shortest bond (to S)", "isotope": "191Ir", "quadrupole_coupling_size_MHz": 182, "highest_NQR_line_MHz": 98.9}, "As": {"Vzz_1e21_V_per_m2": -8.24, "asymmetry": 0.37, "isotope": "75As", "quadrupole_coupling_size_MHz": 62.0, "highest_NQR_line_MHz": 31.7}, "S1": {"Vzz_1e21_V_per_m2": -7.57, "asymmetry": 0.34, "isotope": "33S", "quadrupole_coupling_size_MHz": 12.7, "highest_NQR_line_MHz": 6.48}, "S2": {"Vzz_1e21_V_per_m2": 11.6, "asymmetry": 0.71, "isotope": "33S", "quadrupole_coupling_size_MHz": 19.5, "highest_NQR_line_MHz": 10.6}}}, "structure": {"cell": {"a": 12.405, "b": 3.495, "c": 5.981, "beta": 117.17}, "sites": [["Ir", "2a", 0, 0, 0], ["As", "2d", 0, 0.5, 0.5], ["S", "4i", 0.1213, 0, 0.7916], ["S", "4i", 0.3877, 0, 0.7281]], "relaxed_in": "r²SCAN+rVV10", "starting_structure": "a calculated one from the Alexandria database"}, "ground_state": {"method": "r²SCAN+rVV10", "program": "dft", "energy_above_hull_meV_per_atom": 9, "magnetic_order": "none"}, "notes_on_the_results": {"notes": ["By Löwdin's projections in the DFT code, Ir's d orbitals hold 7.77 electrons, and dxy + dx²−y² − (dxz + dyz)/2 − dz² is +0.08, with z along the axis of Vzz. These counts move charge from anions to cations, so they compare only between sites with like neighbours, and to about 0.03 electron. A positive imbalance makes Vzz more positive, but uneven p orbitals, which aren't counted, often outweigh it.", "The gradient at Ir is less sure than the known error says.", "The remaining notes are on the crystal's structure and ground state.", "In r²SCAN+rVV10, a gap as narrow as this crystal's is often half the real one, or less."]}, "run_times": {"this_property": ["r²SCAN+rVV10 single point with electric field gradients (6 atoms, 384 k-points): 22 s on 4 vCPUs (Intel Xeon).", "r²SCAN+rVV10 single point (6 atoms, 384 k-points): 22 s on 4 vCPUs (AMD EPYC).", "Together these used 2.9 vCPU-minutes."]}}